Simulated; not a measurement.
{"formula": "PdIn", "space_group": "Pm-3m", "property": "Raman spectrum", "method": {"name": "harmonic modes at Γ, from force constants by perturbation theory in r²SCAN", "program": "The DFT code, with our own scripts for the modes and their symmetries", "known_error": "In our tests on 8 metals, half of 23 measured Raman lines were met within 2.1%, but three were 13 to 15% off."}, "notes": ["The k-points can move a metal's low modes far: in our tests a denser mesh raised one by half in one metal, and made a large imaginary one real in another.", "The remaining notes are on the crystal's structure and ground state.", "A real form can lie above another if it is made at high pressure or temperature. DFT can also misrank two forms, as r²SCAN puts rutile above anatase, and hcp Co above bcc."], "caution": "The crystal's structure or ground state is in some doubt; see the notes after the results.", "structure": {"cell": {"a": 3.267}, "sites": [["Pd", "1a", 0, 0, 0], ["In", "1b", 0.5, 0.5, 0.5]], "relaxed_in": "r²SCAN", "starting_structure": "a calculated one from the Materials Project"}, "values": {"lines_allowed_by_symmetry": 0, "strongest_line_cm-1": null, "strongest_line_percent_of_area": null, "strongest_line_efficiency_1e-9_per_cm_per_sr": 0, "total_efficiency_1e-9_per_cm_per_sr": 0, "lines": [], "optical_modes_by_where_symmetry_allows_them": {"infrared": "T1u"}}, "ground_state": {"method": "r²SCAN", "program": "dft", "energy_above_hull_meV_per_atom": 6, "magnetic_order": "none"}, "notes_on_the_results": {"notes": ["There is no first-order Raman line. Weaker scattering by pairs of phonons isn't calculated.", "A separate calculation of its harmonic spectrum, by frozen waves, found no imaginary mode at its own wavevectors.", "The remaining notes are on the crystal's structure and ground state.", "Another structure of this formula, one built by analogy with a form of PdAl, in space group P2_13, lies 6 meV per atom below the crystal."]}, "run_times": {"this_property": ["r²SCAN DFPT Γ-point phonons with their ground state (2 atoms, 5,488 k-points): 17 s on 16 vCPUs (AMD EPYC)."]}}